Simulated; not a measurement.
{"formula": "LiLaGe", "space_group": "P-62m", "property": "electric field gradients and quadrupole couplings", "method": {"name": "r²SCAN", "program": "dft", "known_error": "These runs use's own PAW data, which differ from the ground state's."}, "notes": ["The gradients are for atoms at rest. Vzz is the tensor's principal value of largest size. A coupling is the size of eQVzz/h, for the isotope's tabulated quadrupole moment Q (Stone, IAEA, INDC(NDS)-0833, 2021). A site's number counts its element's sites in the structure's order."], "caution": "Some of these results are doubtful; see the notes after them.", "structure": {"cell": {"a": 7.477, "c": 4.446}, "sites": [["Li", "3f", 0.2311, 0, 0], ["La", "3g", 0.5834, 0, 0.5], ["Ge", "1b", 0, 0, 0.5], ["Ge", "2c", "1/3", "2/3", 0]], "relaxed_in": "r²SCAN", "starting_structure": "a calculated one from the Open Quantum Materials Database"}, "values": {"sites": {"Li": {"Vzz_1e21_V_per_m2": 0.05, "asymmetry": 0.3, "isotope": "7Li", "quadrupole_coupling_size_MHz": 0.049, "highest_NQR_line_MHz": 0.025}, "La": {"Vzz_1e21_V_per_m2": 13.1, "asymmetry": 0.18, "Vzz_axis": "at right angles to c (towards a neighbouring Ge)", "isotope": "139La", "quadrupole_coupling_size_MHz": 65.0, "highest_NQR_line_MHz": 13.9}, "Ge1": {"Vzz_1e21_V_per_m2": -1.29, "asymmetry": 0.0, "isotope": "73Ge", "quadrupole_coupling_size_MHz": 6.1, "highest_NQR_line_MHz": 1.02}, "Ge2": {"Vzz_1e21_V_per_m2": -2.95, "asymmetry": 0.0, "isotope": "73Ge", "quadrupole_coupling_size_MHz": 14.0, "highest_NQR_line_MHz": 2.33}}}, "ground_state": {"method": "r²SCAN", "program": "dft", "energy_above_hull_meV_per_atom": 0, "magnetic_order": "none"}, "notes_on_the_results": {"notes": ["At Li, Ge1 and Ge2, a coarser mesh of k-points may change the gradient by up to a quarter, or by 0.04 × 10²¹ V/m² where it is small.", "The remaining notes are on the crystal's structure and ground state.", "The ground state's bands, in r²SCAN, touch or overlap only slightly, and that functional can close a real gap."]}, "run_times": {"this_property": ["r²SCAN single point with electric field gradients (9 atoms, 2,178 k-points): 1.7 min on 4 vCPUs (Intel Xeon).", "r²SCAN single point with electric field gradients on a coarser k-mesh as a check (9 atoms, 1,134 k-points): 63 s on 4 vCPUs (Intel Xeon).", "Together these used 11 vCPU-minutes."]}}